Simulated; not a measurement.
{"formula": "Sr3Pd2Sb3", "space_group": "Cmcm", "property": "plasma frequency and Fermi velocity", "method": {"name": "r²SCAN+rVV10", "program": "The DFT code and BoltzTraP2 26.3.1", "known_error": "In our tests on 28 metals, its plasma frequencies missed the measured ones by 13% in the median and were mostly too high, most of all in the magnets Fe and FeSn, at 1.7 and 2.6 times the measured."}, "notes": ["BoltzTraP2 interpolated the bands from 238 irreducible k-points. The sums over the Fermi surface are at 300 K, without spin–orbit coupling. The plasma frequency is Drude's, unscreened. All electrons are taken to have one mean free path λ, which isn't calculated. Correlations that make electrons heavier are left out."], "structure": {"cell": {"a": 4.734, "b": 11.429, "c": 15.817}, "sites": [["Sr", "4c", 0, 0.1283, 0.25], ["Sr", "8f", 0, 0.4103, 0.1096], ["Pd", "8f", 0, 0.2982, 0.5965], ["Sb", "4c", 0, 0.8274, 0.25], ["Sb", "8f", 0, 0.1222, 0.0362]], "relaxed_in": "r²SCAN+rVV10", "starting_structure": "a calculated one from the Alexandria database"}, "values": {"plasma_frequency_eV": 2.55, "rms_fermi_velocity_1e5_m_per_s": 4.99, "resistivity_times_mean_free_path_1e-16_ohm_m2": 39.8, "lowest_plasma_frequency_eV": 2.04, "highest_plasma_frequency_eV": 3.12, "resistivity_times_mean_free_path_along_best_axis_1e-16_ohm_m2": 28.2, "resistivity_times_mean_free_path_along_worst_axis_1e-16_ohm_m2": 56.4}, "ground_state": {"method": "r²SCAN+rVV10", "program": "dft", "energy_above_hull_meV_per_atom": 13, "magnetic_order": "none"}, "notes_on_the_results": {"notes": ["The plasma frequency is 3.12 eV along a, 2.38 along b and 2.04 along c, with a root mean square of 2.55. On their own k-mesh, these sums have 0.27 states per eV and atom at the Fermi level.", "The resistivity times λ is 28.2 × 10⁻¹⁶ Ω m² along a, 45.1 along b and 56.4 along c, with a harmonic mean of 39.8."]}, "run_times": {"this_property": ["r²SCAN+rVV10 single point with band energies, 5 runs (16 atoms, 120 k-points): from 19 s (bands at 42 k-points) to 90 s (bands at 320 k-points) on 16 vCPUs (AMD EPYC), summing to 4.2 min.", "BoltzTraP2, band interpolation and Boltzmann transport, 3 runs (16 atoms, 7 bands): from 2 s (42 irreducible k-points) to 2 s (238 irreducible k-points) on 4 vCPUs (Intel Xeon), summing to 6 s.", "Together these used 68 vCPU-minutes."]}}